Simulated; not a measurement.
{"formula": "Sr3TeS2", "space_group": "P-3m1", "property": "electronic permittivity and Born charges", "method": {"name": "HSE06 perturbation theory, with the ions held, on the structure from r²SCAN+rVV10", "program": "dft", "known_error": "In our tests of HSE06 on 19 crystals without moments, the electronic permittivity was typically 2% from the measured one, and at worst 35% too low."}, "notes": ["The indices and the reflectance, at normal incidence, hold well below the gap and above the vibrations, and the polarisability is by Clausius and Mossotti's relation. A single permittivity is a mean over directions, and the single index and the reflectance follow from the mean electronic permittivity. The principal indices are listed lowest first, and the birefringence is their spread.", "Tensors have x along a and y in the plane of a and b, and a Born tensor is that of the atom at its site's listed position, with a row for each direction of the field. An element's sites are numbered in the structure's order.", "The structure's stability wasn't tested in HSE06.", "The values leave out spin–orbit coupling.", "The remaining notes are on the crystal's structure and ground state.", "The gap in r²SCAN+rVV10 is typically 20 to 30% too narrow, by our tests.", "With spin–orbit coupling a gap in r²SCAN+rVV10 is usually too narrow, so it needn't be nearer the real one than the gap without."], "caution": "Some of these results are doubtful; see the notes after them.", "structure": {"cell": {"a": 4.396, "c": 10.84}, "sites": [["Sr", "1a", 0, 0, 0], ["Sr", "2d", "1/3", "2/3", 0.3116], ["Te", "1b", 0, 0, 0.5], ["S", "2d", "1/3", "2/3", 0.8441]], "relaxed_in": "r²SCAN+rVV10", "starting_structure": "a calculated one from the Open Quantum Materials Database"}, "values": {"electronic_permittivity": 4.67, "refractive_index": 2.16, "principal_refractive_indices": [2.147, 2.17, 2.17], "birefringence": 0.023, "reflectance_below_the_gap": 0.135, "electronic_polarisability_Å3_per_formula_unit": 23.8, "electronic_permittivity_tensor": [[4.71, 0, 0], [0, 4.71, 0], [0, 0, 4.61]], "born_charges_e": [{"site": "Sr1", "mean": 2.46, "tensor": [[2.41, 0, 0], [0, 2.41, 0], [0, 0, 2.55]]}, {"site": "Sr2", "mean": 2.33, "tensor": [[2.33, 0, 0], [0, 2.33, 0], [0, 0, 2.32]]}, {"site": "Te", "mean": -2.16, "tensor": [[-2.18, 0, 0], [0, -2.18, 0], [0, 0, -2.14]]}, {"site": "S", "mean": -2.47, "tensor": [[-2.45, 0, 0], [0, -2.45, 0], [0, 0, -2.53]]}]}, "ground_state": {"method": "r²SCAN+rVV10", "program": "dft", "energy_above_hull_meV_per_atom": 37, "magnetic_order": "none"}, "notes_on_the_results": {"notes": ["Those differ slightly, which adds to the error of any difference between the runs, and can by itself fail a check.", "The field's k-mesh was a little too coarse. So HSE06's response is corrected by two thirds of the change that r²SCAN shows from that mesh to a converged one, since HSE06's electronic permittivity changed by about that share in our tests. Uncorrected, the mean electronic permittivity is 4.62."]}, "run_times": {"this_property": ["HSE06 single point (6 atoms, 36 k-points): 5 s on 16 vCPUs (AMD EPYC).", "HSE06 DFPT permittivity and Born charges with their ground state (6 atoms, 36 k-points): 3.1 min on 16 vCPUs (Intel Xeon).", "r²SCAN DFPT permittivity and Born charges with their ground state (6 atoms, 36 k-points): 45 s on 4 vCPUs (Intel Xeon).", "r²SCAN DFPT permittivity and Born charges with their ground state (6 atoms, 72 k-points, further k-points of its own for the field's response): 49 s on 4 vCPUs (Intel Xeon).", "Together these used 57 vCPU-minutes."]}}